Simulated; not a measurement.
{"formula": "LaInS2", "space_group": "P6_3/mmc", "property": "relaxed structure and formation energy", "method": {"name": "r²SCAN+rVV10", "program": "dft", "known_error": "On compounds with a large volume per atom in our tests, it missed measured formation enthalpies by 0.06 eV per atom and volumes by 1.7% on average. Its competing phases and elements may have used one too. Put on one zero, their energies agreed within 0.13 meV per atom in nine of ten, but about one magnetic run in fifty ended in another state."}, "notes": ["A learned potential took the relaxation's first steps, and DFT finished it. No distortion of lower symmetry was looked for, except any that an order of spins or orbitals brings, so the crystal may be unstable against one.", "The hull is built from a list of measured and predicted phases of these elements, in the same method. Most of those were relaxed by a learned potential and then loosely by DFT, which in a few left the potential's cell as it was.", "The formation energy is relative to double hcp La, fcc In and orthorhombic S₈.", "Our list of phases has no other structure of this formula, so none was compared.", "The gap in r²SCAN+rVV10 is typically 20 to 30% too narrow, by our tests."], "values": {"formation_energy_eV_per_atom": -1.613, "energy_above_hull_meV_per_atom": 150, "cohesive_energy_eV_per_atom": 4.87, "band_gap_eV": 1.55, "gap_is_direct": false, "least_direct_gap_eV": 2.01, "density_g_per_cm3": 4.62, "volume_Å3_per_atom": 28.54, "magnetic_order": "none", "dimensions_of_bonding": 3, "is_polar": false, "nearest_neighbours_Å": {"La–S": 2.89, "In–S": 3.25}, "neighbours": {"La": "6 S at 2.89 Å [LaS₆ octahedron, angles 86 to 94°]", "In": "6 S at 3.25 Å [InS₆ trigonal prism]", "S": "3 La at 2.89 Å and 3 In at 3.25 Å"}, "lowest_mixture_of_other_formulas": [{"formula": "La3InS6", "space_group": "P2_12_12", "share_of_atoms": 0.833, "formation_energy_eV_per_atom": -2.116, "structure_is_from": "the Materials Project"}, {"formula": "In", "share_of_atoms": 0.167}], "energy_above_that_mixture_meV_per_atom": 150}, "structure": {"cell": {"a": 4.215, "c": 14.838}, "sites": [["La", "2a", 0, 0, 0], ["In", "2c", "1/3", "2/3", 0.25], ["S", "4f", "1/3", "2/3", 0.6051]], "relaxed_in": "r²SCAN+rVV10", "before_relaxation": {"source": "a calculated one from the Alexandria database", "space_group": "P6_3/mmc", "cell": {"a": 4.247, "c": 14.949}, "sites": [["La", "2a", 0, 0, 0], ["In", "2c", "1/3", "2/3", 0.25], ["S", "4f", "1/3", "2/3", 0.6034]]}}, "notes_on_the_results": {"notes": ["Through its 6 S, La shares edges with 6 La and 6 In, and corners with 6 In. Through its 6 S, In shares edges with 6 La and 6 In, and corners with 6 La.", "No moments survive from a start with parallel spins.", "The band gap is indirect, from Γ to K. The least direct gap lies at M."]}, "run_times": {"relaxation_and_ground_state": ["The learned potential PET-MAD, first guess at the structure, which DFT may not use (8 atoms): 12 s on 4 vCPUs (AMD EPYC).", "r²SCAN+rVV10 single point (8 atoms, 54 k-points, spin-polarised): 13 s on 4 vCPUs (AMD EPYC).", "r²SCAN+rVV10 relaxation (8 atoms, 54 k-points, 5 steps): 14 s on 4 vCPUs (AMD EPYC).", "r²SCAN+rVV10 relaxation (8 atoms, 243 k-points, 2 steps): 5 s on 16 vCPUs (AMD EPYC).", "r²SCAN+rVV10 single point with band energies, 2 runs (8 atoms, 72 k-points): 10 s (bands at 17 k-points) and 12 s (bands at 47 k-points) on 4 vCPUs (AMD EPYC).", "Together these used 5.4 vCPU-minutes."]}}